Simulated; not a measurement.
{"formula": "Sr5Tl3", "space_group": "I4/mcm", "property": "relaxed structure and formation energy", "method": {"name": "r²SCAN", "program": "our DFT code", "known_error": "On alloys and other crystals with few anions or none in our tests, it missed measured formation enthalpies by 0.05 eV per atom and volumes by 1.5% on average. Its competing phases and elements may have used any of our builds. Put on one zero, their energies agreed within 0.13 meV per atom in nine of ten, but about one magnetic run in fifty ended in another state."}, "notes": ["A learned potential took the relaxation's first steps, and DFT finished it. No distortion of lower symmetry was looked for, except any that an order of spins or orbitals brings, so the crystal may be unstable against one.", "The values with spin–orbit coupling rest on a further run, with no atom moved and the spins started along c. All the others leave it out. In our tests on six compounds, our DFT code and VASP differed by 0.01 eV per atom on average in the coupling's effect on the formation energy.", "The hull is built from a list of measured and predicted phases of these elements, in the same method. Most of those were relaxed by a learned potential and then loosely by DFT, which in a few left the potential's cell as it was.", "Without spin–orbit coupling, which lowers free atoms of Tl, Pb, Bi and Po, the cohesive energy is too high.", "The states at the Fermi level are averaged over about 0.1 eV.", "A label such as Sr1 counts that element's sites, in the structure's order.", "The formation energy is relative to fcc Sr (ferromagnetic in r²SCAN, unlike the real metal; the moments lower that metal by about 8 meV per Sr atom) and hcp Tl.", "Our list of phases has no other structure of this formula, so none was compared."], "caution": "Some of these results are doubtful; see the notes after them.", "values": {"formation_energy_eV_per_atom": -0.414, "energy_above_hull_meV_per_atom": 17, "cohesive_energy_eV_per_atom": 2.32, "band_gap_eV": 0.0, "states_at_fermi_level_per_eV_per_atom": 0.61, "unenhanced_sommerfeld_coefficient_mJ_per_K2_per_mol_of_atoms": 1.44, "density_g_per_cm3": 5.55, "volume_Å3_per_atom": 39.34, "magnetic_order": "antiferromagnetic", "kind_of_order_is_decided_in_this_method": true, "net_moment_μB_per_formula_unit": 0.0, "formation_energy_with_spin_orbit_eV_per_atom": -0.472, "band_gap_with_spin_orbit_eV": 0.0, "states_at_fermi_level_with_spin_orbit_per_eV_per_atom": 0.85, "dimensions_of_bonding": 3, "is_polar": false, "nearest_neighbours_Å": {"Tl–Tl": 3.05, "Sr–Tl": 3.46}, "neighbours": {"Sr1": "6 Tl (4 at 3.52 and 2 at 4.01 Å) and 8 Sr at 4.01 Å", "Sr2": "5 Tl (1 at 3.46, 2 at 3.51 and 2 at 3.69 Å) and 4 Sr (1 at 3.91, 2 at 4.01 and 1 at 4.33 Å)", "Tl1": "10 Sr (8 at 3.69 and 2 at 4.01 Å)", "Tl2": "1 Tl at 3.05 Å and 8 Sr (2 at 3.46, 4 at 3.51 and 2 at 3.52 Å)"}, "lowest_mixture_of_other_formulas": [{"formula": "Sr28Tl11", "space_group": "Imm2", "share_of_atoms": 0.574, "formation_energy_eV_per_atom": -0.367, "structure_is_by_analogy": true}, {"formula": "SrTl", "space_group": "Pm-3m", "share_of_atoms": 0.426, "formation_energy_eV_per_atom": -0.518, "structure_is_from": "the Materials Project"}], "energy_above_that_mixture_meV_per_atom": 17}, "structure": {"cell": {"a": 8.864, "c": 16.023}, "sites": [["Sr", "4c", 0, 0, 0], ["Sr", "16l", 0.1726, 0.6726, 0.1441], ["Tl", "4a", 0, 0, 0.25], ["Tl", "8h", 0.3782, 0.8782, 0]], "relaxed_in": "r²SCAN", "before_relaxation": {"source": "a calculated one from the Materials Project", "space_group": "I4/mcm", "cell": {"a": 8.992, "c": 15.817}, "sites": [["Sr", "4c", 0, 0, 0], ["Sr", "16l", 0.1705, 0.6705, 0.1457], ["Tl", "4a", 0, 0, 0.25], ["Tl", "8h", 0.3767, 0.8767, 0]]}}, "notes_on_the_results": {"notes": ["The relaxed crystal is itself among the listed phases, one from the Materials Project, and the Materials Project or the COD lists a sample in its space group.", "DFT often gives a metal weak moments that the real one lacks, so this one's may not be real.", "In its magnetic order, a distortion strains the crystal by up to 0.5% and shifts atoms by up to 0.02 Å, which is averaged out in the structure that is given.", "Spin–orbit coupling's change in the states at the Fermi level is so large that it may come from a sharp peak in the density of states, and is then unreliable.", "Spin–orbit coupling takes its largest spin moment from 0.19 to 0.10 μB."]}, "run_times": {"relaxation_and_ground_state": ["Our DFT code, r²SCAN single point, 2 runs (16 atoms): 11 s (75 k-points, light settings) and 25 s (16 k-points, spin-polarised) on 4 vCPUs (AMD EPYC).", "Our DFT code, r²SCAN single point, 9 runs (spin-polarised, light settings): from 17 s (16 atoms, 75 k-points) to 66 s (32 atoms, 32 k-points) on 16 vCPUs (AMD EPYC), summing to 5.9 min.", "Our DFT code, r²SCAN relaxation, 7 runs (spin-polarised): from 36 s (16 atoms, 147 k-points, 2 steps) to 7.0 min (32 atoms, 108 k-points, 2 steps) on 16 vCPUs (AMD EPYC), summing to 20 min.", "Our DFT code, r²SCAN single point with band energies (32 atoms, 108 k-points, bands at 130 k-points, spin-polarised): 6.2 min on 16 vCPUs (AMD EPYC).", "Our DFT code, r²SCAN single point with density of states (32 atoms, 24 k-points, 192-point k-mesh for the density of states, spin-polarised): 3.3 min on 16 vCPUs (AMD EPYC).", "Our DFT code, r²SCAN+SOC single point with density of states (32 atoms, 24 k-points, 192-point k-mesh for the density of states): 1.9 h on 16 vCPUs (AMD EPYC).", "Together these used 40 vCPU-hours."]}}